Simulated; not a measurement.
{"formula": "CaI2", "space_group": "P-3m1", "property": "relaxed structure and ground state", "method": {"name": "r²SCANh", "program": "dft", "in_general": "The crystal is relaxed with density functional theory in a plane-wave PAW code, using r²SCANh, a hybrid of r²SCAN with a tenth of exact exchange, with spin. DFT starts from a learned potential's guess (PET-MAD or PET-OMat) where that lies near the starting structure, and from the starting structure too where the guess goes far. A few collinear magnetic orders are tried wherever a moment survives, and the relaxation keeps the starting symmetry unless such an order lowers it. All this is at 0 K, for perfectly ordered crystals, without zero-point energy, spin–orbit coupling, a Hubbard U or long-range dispersion forces. Here r²SCAN relaxes each crystal first and searches its magnetic orders. r²SCANh then relaxes it again on a coarser k-mesh, and its energy is corrected to the usual mesh by the change that r²SCAN shows between the two. That leaves an error of about 2 meV per atom in an insulator, and up to 20 in a metal. Where both functionals give a crystal no moments and a gap of over 0.15 eV, and r²SCAN shows that the coarser mesh displaces its structure, that is corrected in the same way.", "caveats": ["Spin–orbit coupling, which is left out, may narrow this gap. In our tests on 207 iodides, pooled over methods from PBE and r²SCAN to hybrids and G₀W₀, it took 0.2 eV off the gap in the median, and up to 0.5."]}, "values": {"volume_Å3_per_atom": 42.77, "density_g_per_cm3": 3.8, "formation_energy_eV_per_atom": -1.908, "band_gap_eV": 4.81, "least_direct_gap_eV": 5.46, "magnetic_order": "none"}, "structure": {"cell": {"a": 4.52, "c": 7.251}, "sites": [["Ca", "1a", 0, 0, 0], ["I", "2d", "1/3", "2/3", 0.2423]], "relaxed_in": "r²SCANh", "starting_structure": "a calculated one from the Materials Project", "before_relaxation": {"space_group": "P-3m1", "cell": {"a": 4.529, "c": 7.21}, "sites": [["Ca", "1a", 0, 0, 0], ["I", "2d", "1/3", "2/3", 0.2443]]}}, "measured": ["Measured at an unlisted temperature: a = 4.480 Å and c = 6.960 Å (Wyckoff, Crystal Structures, volume 1, 1963; COD 9009097). The relaxed volume is 6.0% larger. Only the cell is compared, since that entry's coordinates are uncertain."], "notes_on_the_results": {"notes": ["Relaxed CaI₂: space group P-3m1, 3 atoms in the primitive cell, 42.77 Å³ per atom, 3.80 g/cm³", "Neighbours: Ca has 6 I at 3.15 Å [CaI₆ octahedron]. I has 3 Ca at 3.15 Å.", "The strongest bonds, judged by their lengths, form layers, and the shortest contact between those is I–I at 4.56 Å.", "Formation energy: −1.908 eV per atom, from fcc Ca (space group Fm-3m) and solid I₂ (space group Cmce).", "Magnetism: no moments.", "r²SCAN had relaxed the crystal to 42.72 Å³ per atom.", "Band gap (r²SCANh): 4.81 eV, indirect, from Γ to M. The least direct gap is 5.46 eV, at a point near k = (0, 0.31, 0.13). Spin–orbit coupling, which is left out, may narrow this gap. In our tests on 207 iodides, pooled over methods from PBE and r²SCAN to hybrids and G₀W₀, it took 0.2 eV off the gap in the median, and up to 0.5. On this structure r²SCAN's gap is 4.16 eV, and its least direct gap is 4.77 eV. Here k is in the reciprocal axes of the conventional cell."]}, "run_times": {"this_calculation": ["r²SCAN single point, 3 runs (3 atoms): from 1 s (36 k-points) to 5 s (100 k-points, spin-polarised) on 4 vCPUs (AMD EPYC), summing to 9 s.", "r²SCAN relaxation, 2 runs (3 atoms): 12 s (320 k-points, 3 steps) and 13 s (100 k-points, 7 steps) on 4 vCPUs (Intel Xeon).", "r²SCANh relaxation (3 atoms, 36 k-points, 3 steps): 15 s on 16 vCPUs (AMD EPYC).", "r²SCAN single point with band energies, 2 runs (3 atoms, 100 k-points): 2 s (bands at 33 k-points) and 3 s (bands at 68 k-points) on 4 vCPUs (AMD EPYC).", "r²SCANh single point with band energies (3 atoms, 48 k-points, bands at 1 k-point): 8 s on 16 vCPUs (Intel Xeon).", "Together these used 8.7 vCPU-minutes."]}}